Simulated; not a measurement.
{"material": "P4₂/mnm TaO₂(110) on P4/mmm FePd(100)", "family": "joints between two conductors", "design": {"substrate": "FePd", "film": "TaO2", "fit": 1}, "method": "One abrupt interface between two stoichiometric slabs in vacuum, at 0 K, with the film strained to the substrate. Indices are on the axes of each space group's standard setting. Each crystal was relaxed beforehand in r²SCAN+rVV10 in VASP. The learned potential PET-MAD ranked its faces and endings, and with D3 chose the arrangement, and but for magnetic metals and some other magnets set the film's thinning and inner displacements and each slab's far face, which DFT holds as they are. r²SCAN+rVV10 in our DFT code (PAW, 480 eV, dipole correction) relaxed up to 6 Å on each side of the interface, and the same atoms of each slab alone, for up to three pairs of endings. The values are those of the pair with the highest work of separation less the cost of its two cuts, which is the potential's less what the bare slabs gain in DFT.", "check_against_measurements": {"summary": "The works were compared with published values for 30 pairs. The 6 pairs of solid elements, whose values rest on estimated surface energies, were 0.27 J/m² off (root mean square), but the 24 of a metal on a carbide, nitride or boride, mostly measured as liquid drops and then raised by 28% (the median by which the solid metals' calculated surface energies exceed their liquids' measured surface tensions), were 1.3 J/m² too high on average, and their differences hardly beat predicting none (1.15 against 1.26 J/m²). The work functions of 41 faces, nearly all of elements, were 0.31 eV off, and 0.11 eV too low on average. Works between other compounds, and the distance, are unchecked. About a fifth of the library was added after this comparison: most of its magnets, ordered alloys and semimetals, every crystal of over 24 atoms, and those with Pr, Nd or a noble gas.", "properties": {"work of separation": {"bar": "missed, with an error in a change of 1.18 J/m², against a bar of 0.45 and 1.44 for predicting no change", "least_change_taken_as_resolved": "1.45 J/m²"}, "contact potential": {"bar": "missed, with an error in a change of 0.41 eV, against a bar of 0.30 and 0.82 for predicting no change", "least_change_taken_as_resolved": "0.45 eV"}}}, "warnings": ["r²SCAN often makes a magnetic metal's moments too large, as it may FePd's.", "Nothing tests how far the two crystals would react in time, or whether this interface could be grown. Other faces, endings or oxygen contents can give very different values."], "caution": "Some of these results are doubtful; see the notes after them.", "substrate": {"formula": "FePd", "space_group": "P4/mmm", "lattice_lengths_A": [2.7, 2.7, 3.721], "face": "(100)", "cells_in_the_ending": 1, "outer_planes_before_relaxing": "Fe, Pd at 1.3 Å, Fe at 2.7 Å", "on_the_relaxed_bare_face": "each element's outermost atom lies at a depth of 0.0 Å for Fe and 1.1 Å for Pd", "bare_work_function_eV": 3.95}, "film": {"formula": "TaO2", "space_group": "P4_2/mnm", "lattice_lengths_A": [4.948, 4.948, 2.853], "face": "(110)", "cells_in_the_ending": 1, "outer_planes_before_relaxing": "O, Ta₂O₂ at 1.5 Å", "on_the_relaxed_bare_face": "each element's outermost atom lies at a depth of 0.0 Å for O and 1.1 Å for Ta", "note": "The lattice lengths are the unstrained crystal's, and the bare levels the strained film's.", "bare_work_function_eV": 4.47}, "fit": "3 cells of TaO₂(110) on 6 of FePd(100), with [1-11] along [001], in 60.3 Å² and 132 atoms; the film is strained by +4.3% and −3.5% in the plane and −1.3% along its normal", "values": {"work_of_separation_J_per_m2": 1.54, "shortest_distance_across_A": 1.94, "contact_potential_eV": 0.52}, "standard_errors": {}, "definitions": {"work_of_separation_J_per_m2": "The energy to part the interface into two relaxed slabs, with the film still strained.", "shortest_distance_across_A": "The shortest distance between an atom of the substrate and one of the film.", "contact_potential_eV": "The film's work function less the substrate's, on the bare faces that join."}, "search": ["the learned potential PET-MAD, with D3's dispersion, relaxed 32 placings of 2 pairs of endings, and has a work of separation of 3.34 J/m² for this one", "FePd ends, before relaxing and in one cell of its face, in Fe, Pd at 1.3 Å, Fe at 2.7 Å", "TaO₂ ends, before relaxing and in one cell of its face, in O, Ta₂O₂ at 1.5 Å", "FePd's (100) is (110) on the fcc-like axes that are often used for it", "the potential has no spin, and was given Cr in place of Fe", "in the search, magnetic FePd kept its bulk's structure throughout"], "other_endings": [], "bonding": "shortest distance across 1.94 Å (O–Fe, the film's atom first); contacts within 1.17 times their covalent radii and 0.7 Å of both atoms' shortest: O–Fe 11.6 per nm² at 1.94–2.31 Å, Ta–Fe 8.3 per nm² at 2.61–2.83 Å, Ta–Pd 3.3 per nm² at 2.84–3.26 Å", "magnetism": ["bulk FePd is ferromagnetic, with 3.2 µB on Fe and 3.5 µB for each formula unit, which came lowest from 6 collinear starts in VASP's r²SCAN before it was relaxed, by 87 meV for each magnetic atom; longer and non-collinear orders weren't tried, and the real crystal's may differ", "in our DFT code's spheres, which differ from VASP's, its magnetic atoms nearest the interface have 2.8 to 3.0 µB on Fe, against 3.3 µB on Fe at the bare face; inside the slab they have 3.2 to 3.3 µB on Fe", "with spins started as in the bulk, the joined cell has 102.5 µB, and its parts 106.9"], "moments_of_the_structures_atoms_bohr_magnetons": [0.35, 3.36, 0.38, 3.24, 0.37, 3.25, 0.36, 3.23, 0.37, 3.02, 0.35, 3.36, 0.38, 3.23, 0.37, 3.26, 0.39, 3.23, 0.37, 3.04, 0.35, 3.36, 0.38, 3.25, 0.37, 3.25, 0.36, 3.2, 0.35, 2.91, 0.35, 3.36, 0.38, 3.24, 0.37, 3.25, 0.36, 3.19, 0.38, 3.03, 0.35, 3.36, 0.38, 3.24, 0.37, 3.26, 0.39, 3.19, 0.26, 2.78, 0.35, 3.36, 0.37, 3.25, 0.36, 3.23, 0.36, 3.27, 0.36, 2.86, 0.0, -0.0, -0.0, 0.0, 0.0, -0.0, -0.0, 0.01, 0.0, 0.0, 0.0, -0.0, -0.0, -0.0, -0.0, -0.0, -0.0, -0.01, -0.0, -0.14, -0.11, -0.03, -0.03, 0.03, 0.0, -0.0, 0.0, 0.0, 0.0, -0.0, -0.0, 0.0, 0.0, 0.0, 0.0, 0.0, -0.0, -0.0, 0.0, -0.0, -0.0, -0.0, -0.0, -0.18, -0.09, -0.02, 0.01, 0.02, 0.0, -0.0, -0.0, 0.0, 0.0, -0.0, -0.0, 0.02, 0.0, 0.0, 0.0, -0.0, -0.0, 0.0, 0.0, -0.0, -0.0, -0.0, -0.0, -0.12, -0.05, 0.01, 0.01, 0.03], "structure": {"cell_A": [[0.0, 7.443, 0.0], [-8.1, -3.721, 0.0], [0.0, 0.0, 40.32]], "symbols": "Pd Fe Pd Fe Pd Fe Pd Fe Pd Fe Pd Fe Pd Fe Pd Fe Pd Fe Pd Fe Pd Fe Pd Fe Pd Fe Pd Fe Pd Fe Pd Fe Pd Fe Pd Fe Pd Fe Pd Fe Pd Fe Pd Fe Pd Fe Pd Fe Pd Fe Pd Fe Pd Fe Pd Fe Pd Fe Pd Fe O Ta Ta O O O O Ta Ta O O O O Ta Ta O O O O Ta Ta O O O O Ta Ta O O O O Ta Ta O O O O Ta Ta O O O O Ta Ta O O O O Ta Ta O O O O Ta Ta O O O O Ta Ta O O O O Ta Ta O O O", "substrate_atoms": 60, "positions_from_the_learned_potential_A": [[-4.05, 1.86, 7.15], [-5.4, 0.0, 8.5], [-4.05, 1.86, 9.85], [-5.4, 0.0, 11.2], [-4.05, 1.86, 12.55], [-5.4, 0.0, 13.9], [-4.05, 1.86, 15.25], [-5.4, 0.0, 16.6], [-4.05, 1.86, 17.95], [-5.4, 0.0, 19.3], [-4.05, 5.58, 7.15], [-5.4, 3.72, 8.5], [-4.05, 5.58, 9.85], [-5.4, 3.72, 11.2], [-4.05, 5.58, 12.55], [-5.4, 3.72, 13.9], [-4.05, 5.58, 15.25], [-5.4, 3.72, 16.6], [-4.05, 5.58, 17.95], [-5.4, 3.72, 19.3], [-1.35, 1.86, 7.15], [-2.7, 0.0, 8.5], [-1.35, 1.86, 9.85], [-2.7, 0.0, 11.2], [-1.35, 1.86, 12.55], [-2.7, 0.0, 13.9], [-1.35, 1.86, 15.25], [-2.7, 0.0, 16.6], [-1.35, 1.86, 17.95], [-2.7, 0.0, 19.3], [-1.35, 5.58, 7.15], [-2.7, 3.72, 8.5], [-1.35, 5.58, 9.85], [-2.7, 3.72, 11.2], [-1.35, 5.58, 12.55], [-2.7, 3.72, 13.9], [-1.35, 5.58, 15.25], [-2.7, 3.72, 16.6], [-1.35, 5.58, 17.95], [-2.7, 3.72, 19.3], [-6.75, -1.86, 7.15], [0.0, 0.0, 8.5], [-6.75, -1.86, 9.85], [0.0, 0.0, 11.2], [-6.75, -1.86, 12.55], [0.0, 0.0, 13.9], [-6.75, -1.86, 15.25], [0.0, 0.0, 16.6], [-6.75, -1.86, 17.95], [0.0, 0.0, 19.3], [-6.75, 1.86, 7.15], [0.0, 3.72, 8.5], [-6.75, 1.86, 9.85], [0.0, 3.72, 11.2], [-6.75, 1.86, 12.55], [0.0, 3.72, 13.9], [-6.75, 1.86, 15.25], [0.0, 3.72, 16.6], [-6.75, 1.86, 17.95], [0.0, 3.72, 19.3], [-1.28, 3.65, 33.17], [-8.02, 3.02, 31.63], [-2.64, 4.26, 31.97], [-1.82, 6.14, 32.08], [-0.73, 1.12, 32.12], [-1.29, 3.63, 30.49], [-8.05, 3.01, 29.77], [-1.29, 3.63, 28.39], [-1.3, -0.09, 28.31], [-0.52, 1.74, 28.44], [-2.06, 5.53, 28.44], [-8.04, 3.02, 26.93], [-1.29, 3.64, 26.36], [-0.07, 6.8, 24.91], [-2.84, 4.24, 24.83], [-1.85, 5.91, 25.0], [-0.7, 1.27, 25.0], [-1.28, 3.56, 23.66], [-7.92, 2.85, 22.98], [-1.38, 3.27, 21.5], [-1.32, -0.26, 21.54], [-0.42, 1.62, 22.11], [-1.93, 5.25, 21.9], [-0.18, 5.89, 20.29], [-3.98, 4.89, 33.17], [-2.62, 0.54, 31.63], [-5.34, -1.94, 31.97], [-4.52, -0.06, 32.08], [-3.43, 2.36, 32.12], [-3.99, 4.87, 30.49], [-2.65, 0.53, 29.77], [-3.99, 4.87, 28.39], [-4.0, 1.15, 28.31], [-3.22, 2.98, 28.44], [-4.76, -0.67, 28.44], [-2.64, 0.54, 26.93], [-3.99, 4.88, 26.36], [-2.52, 0.41, 24.92], [-5.23, -1.99, 24.86], [-4.59, -0.05, 25.01], [-3.37, 2.32, 24.97], [-4.02, 5.02, 23.34], [-2.78, 0.48, 23.0], [-3.76, 5.26, 21.13], [-3.99, 0.97, 21.44], [-3.36, 3.22, 21.3], [-5.19, -0.7, 21.29], [-2.25, 1.33, 20.63], [-6.68, -1.31, 33.17], [-5.32, 1.78, 31.63], [-8.04, -0.7, 31.97], [-7.22, 1.18, 32.08], [-6.13, 3.61, 32.12], [-6.69, -1.33, 30.49], [-5.35, 1.77, 29.77], [-6.69, -1.33, 28.39], [-6.7, 2.39, 28.31], [-5.92, 4.22, 28.44], [-7.46, 0.57, 28.44], [-5.34, 1.78, 26.93], [-6.69, -1.32, 26.36], [-5.3, 1.83, 24.84], [-8.0, -0.63, 24.92], [-7.19, 1.2, 25.03], [-6.17, 3.67, 24.95], [-6.67, -1.23, 23.72], [-5.36, 1.74, 22.89], [-6.97, -1.77, 20.92], [-6.75, 2.52, 21.43], [-5.62, 4.2, 21.34], [-7.58, 0.21, 21.33], [-5.38, 1.77, 20.23]], "relaxed_positions_A": [[-4.05, 1.86, 7.15], [-5.4, 0.0, 8.5], [-4.05, 1.86, 9.85], [-5.4, 0.0, 11.2], [-4.05, 1.86, 12.55], [-5.4, 0.0, 13.9], [-4.06, 1.86, 15.21], [-5.37, -0.03, 16.58], [-4.01, 1.89, 17.85], [-5.19, 0.06, 19.24], [-4.05, 5.58, 7.15], [-5.4, 3.72, 8.5], [-4.05, 5.58, 9.85], [-5.4, 3.72, 11.2], [-4.05, 5.58, 12.55], [-5.4, 3.72, 13.9], [-4.05, 5.58, 15.27], [-5.44, 3.76, 16.67], [-4.06, 5.58, 18.06], [-5.43, 3.62, 19.28], [-1.35, 1.86, 7.15], [-2.7, 0.0, 8.5], [-1.35, 1.86, 9.85], [-2.7, 0.0, 11.2], [-1.35, 1.86, 12.55], [-2.7, 0.0, 13.9], [-1.35, 1.85, 15.23], [-2.69, 0.0, 16.57], [-1.31, 1.96, 17.96], [-2.62, 0.02, 19.16], [-1.35, 5.58, 7.15], [-2.7, 3.72, 8.5], [-1.35, 5.58, 9.85], [-2.7, 3.72, 11.2], [-1.35, 5.58, 12.55], [-2.7, 3.72, 13.9], [-1.35, 5.58, 15.21], [-2.71, 3.72, 16.52], [-1.38, 5.55, 17.86], [-2.74, 3.78, 19.14], [-6.75, -1.86, 7.15], [0.0, 0.0, 8.5], [-6.75, -1.86, 9.85], [0.0, 0.0, 11.2], [-6.75, -1.86, 12.55], [0.0, 0.0, 13.9], [-6.74, -1.87, 15.3], [0.01, 0.02, 16.59], [-6.76, -1.79, 18.21], [-0.0, -0.06, 19.13], [-6.75, 1.86, 7.15], [0.0, 3.72, 8.5], [-6.75, 1.86, 9.85], [0.0, 3.72, 11.2], [-6.75, 1.86, 12.55], [0.0, 3.72, 13.9], [-6.75, 1.87, 15.21], [0.01, 3.7, 16.55], [-6.75, 1.76, 17.85], [-0.13, 3.81, 19.47], [-1.33, 3.57, 33.26], [-8.07, 2.94, 31.72], [-2.69, 4.18, 32.06], [-1.87, 6.06, 32.18], [-0.79, 1.04, 32.21], [-1.34, 3.55, 30.59], [-8.1, 2.93, 29.86], [-1.35, 3.55, 28.48], [-1.35, -0.17, 28.4], [-0.57, 1.66, 28.53], [-2.12, 5.45, 28.53], [-8.1, 2.94, 27.02], [-1.35, 3.56, 26.45], [-0.13, 6.74, 24.99], [-2.88, 4.18, 24.93], [-1.88, 5.84, 25.11], [-0.75, 1.2, 25.08], [-1.31, 3.52, 23.69], [-8.03, 2.8, 23.05], [-1.5, 3.19, 21.61], [-1.36, -0.3, 21.54], [-0.46, 1.55, 22.12], [-2.02, 5.22, 21.9], [-0.2, 5.87, 20.32], [-4.03, 4.81, 33.26], [-2.67, 0.46, 31.72], [-5.39, -2.02, 32.06], [-4.57, -0.14, 32.18], [-3.49, 2.28, 32.21], [-4.04, 4.79, 30.59], [-2.7, 0.45, 29.86], [-4.05, 4.79, 28.48], [-4.05, 1.07, 28.4], [-3.27, 2.9, 28.53], [-4.82, -0.75, 28.53], [-2.7, 0.46, 27.02], [-4.05, 4.8, 26.45], [-2.56, 0.34, 24.99], [-5.29, -2.11, 24.96], [-4.64, -0.18, 25.11], [-3.47, 2.28, 25.03], [-4.05, 5.0, 23.44], [-2.82, 0.36, 23.06], [-3.87, 5.03, 21.27], [-4.0, 0.95, 21.55], [-3.45, 3.02, 21.92], [-5.15, -0.78, 21.38], [-2.31, 1.36, 20.66], [-6.73, -1.39, 33.26], [-5.37, 1.7, 31.72], [-8.09, -0.78, 32.06], [-7.27, 1.1, 32.18], [-6.19, 3.53, 32.21], [-6.74, -1.41, 30.59], [-5.4, 1.69, 29.86], [-6.75, -1.41, 28.48], [-6.75, 2.31, 28.4], [-5.97, 4.14, 28.53], [-7.52, 0.49, 28.53], [-5.4, 1.7, 27.02], [-6.75, -1.4, 26.45], [-5.36, 1.64, 24.93], [-8.06, -0.7, 24.99], [-7.26, 1.12, 25.12], [-6.16, 3.52, 25.01], [-6.74, -1.33, 23.79], [-5.47, 1.58, 22.99], [-6.97, -1.69, 21.04], [-6.82, 2.44, 21.53], [-5.76, 4.16, 21.53], [-7.63, 0.18, 21.52], [-5.4, 1.74, 20.36]], "largest_force_eV_per_A": 0.071}, "notes_on_the_results": {"warnings": ["Alone, the slab of TaO₂ has rearranged, moving an atom of O by 1.3 Å. Its bare levels are that slab's, and the work is measured against it."]}, "run_times": ["structure search with the learned potential PET-MAD and D3 (132 atoms): 243 s on 16 vCPUs (Intel Xeon).", "r²SCAN+rVV10 relaxation of a slab in our DFT code, 4 runs (60 to 132 atoms): 212 to 4,132 s each on 16 vCPUs (AMD EPYC).", "r²SCAN+rVV10 single point of a slab in our DFT code (132 atoms): 3,070 s on 60 vCPUs (Intel Xeon).", "r²SCAN+rVV10 single point of a slab in our DFT code, 2 runs (60 to 72 atoms): 64 to 218 s each on 16 vCPUs (AMD EPYC)."]}